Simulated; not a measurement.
{"formula": "CaGa3Al4", "space_group": "P4/mmm", "property": "Bader charges", "method": {"name": "r²SCAN, with Bader's analysis of the density", "program": "our DFT code", "known_error": "In our tests on over 100 crystals, our DFT code's and VASP's mean charges of an element differed by 0.01 e in the median, and by about 0.3 e at most, in perchlorates, where our DFT code's match a calculation with all the electrons."}, "notes": ["Sites are numbered by element in the order of the structure's list, and are given only where an element's atoms differ by 0.05 e or more.", "A Bader charge is not an oxidation state: in a salt it's usually smaller, and in an alloy it also counts how the atoms share the space.", "Our own script averages the atoms' charges, and gives any maximum of the density on a bond between two like atoms of a non-metal or metalloid to those atoms.", "Electrons between the atoms, as in an electride, count as an atom's unless the density has a maximum there."], "structure": {"cell": {"a": 4.428, "c": 7.952}, "sites": [["Ca", "1a", 0, 0, 0], ["Ga", "1b", 0, 0, 0.5], ["Ga", "2h", 0.5, 0.5, 0.1552], ["Al", "4i", 0, 0.5, 0.3249]], "relaxed_in": "r²SCAN", "starting_structure": "a calculated one from the Alexandria database"}, "values": {"mean_charges_e": {"Ca": 1.4, "Ga": -1.93, "Al": 1.09}, "charges_of_unlike_sites_e": {"Ga1": -2.22, "Ga2": -1.78}, "mean_basin_volumes_Å3": {"Ca": 15.1, "Ga": 29.4, "Al": 13.2}}, "ground_state": {"method": "r²SCAN", "program": "our DFT code", "energy_above_hull_meV_per_atom": 58, "magnetic_order": "none"}, "run_times": {"this_property": ["Our DFT code, r²SCAN single point with Bader charges (8 atoms, 576 k-points): 12 s on 4 vCPUs (AMD EPYC)."]}}